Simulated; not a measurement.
{"formula": "CdAlSbTe", "space_group": "R3m", "property": "point defect", "of": {"defect": "O on Sb's site"}, "method": {"name": "r²SCAN+rVV10 supercell at one k-point, searched from several starting structures in PBEsol, corrected for its size, and set against HSE06's band edges", "program": "VASP 6.6.1, with our DFT code for the band edges and the permittivity, and pydefect 0.10.1 for the correction", "known_error": "Twenty donors' levels were 0.15 eV from measured ones on average, but the seven deeper than 0.1 eV were 0.4 off and the worst 1.4; formation energies were 0.5 eV off for Schottky and Frenkel pairs, nearly all in halides, and a like calculation of neutral oxygen vacancies was 0.8 eV off."}, "notes": ["Charges from +1 to −3 were calculated, in a supercell of 48 atoms whose images lie 11.8 Å apart. There, at one mean-value k-point, away from Γ, VASP relaxed 20 defect structures with PBEsol, and then, with r²SCAN+rVV10, the best at each charge that the defect held. A relaxation stops, often at its first step in the second functional, once it is predicted to gain under 4 meV more in the first or 8 meV in the second, and that gain is counted. One that runs out of steps may have up to 50 meV left. The size correction (after Kumagai and Oba) uses a static permittivity of 11.0 to 11.6 by axis.", "O₂ is taken as no richer than at 1000 K and 1 bar, and all else is at 0 K.", "The remaining notes are on the crystal's structure and ground state.", "The gap in r²SCAN+rVV10 is typically 20 to 30% too narrow, by our tests.", "With spin–orbit coupling a gap in r²SCAN+rVV10 is usually too narrow, so it needn't be nearer the real one than the gap without."], "caution": "Some of these results are doubtful; see the notes after them.", "structure": {"cell": {"a": 4.44, "c": 22.177}, "sites": [["Cd", "3a", 0, 0, 0], ["Al", "3a", 0, 0, 0.4946], ["Sb", "3a", 0, 0, 0.1249], ["Te", "3a", 0, 0, 0.614]], "relaxed_in": "r²SCAN+rVV10", "starting_structure": "a calculated one from the Materials Project"}, "values": {"host_band_gap_eV": 1.78, "stable_charges": [1, -1], "transition_levels": [{"charges": "+1/-1", "above_valence_band_eV": 0.66, "below_conduction_band_eV": 1.12}], "formation_energy_with_fermi_level_at_valence_band_top_eV": {"+1": 2.74, "0": 3.81, "-1": 4.05, "-2": 5.92, "-3": 7.75}, "formation_energy_with_fermi_level_in_mid_gap_eV": 3.17, "growth_for_these_energies": {"favours_the_defect": "most", "chemical_potentials_from_elements_at_0_K_eV": {"O": -5.62, "Sb": -0.47}, "in_equilibrium_with": ["the phases into which the crystal would decompose, in its place", "elemental Al", "solid AlSb from the Materials Project", "solid Al₂O₃ from the Materials Project"]}, "capture_of_a_carrier": {"charge_before": 0, "captures": "hole", "zero_phonon_line_eV": 1.07, "relaxation_energy_eV": 0.59, "mean_phonon_energy_meV": 20, "huang_rhys_factor": 28.6, "classical_barrier_to_nonradiative_capture_eV": 0.1, "emission_peak_if_radiative_eV": 0.48, "emission_width_at_300_K_eV": 0.42}}, "ground_state": {"method": "r²SCAN+rVV10", "program": "our DFT code", "energy_above_hull_meV_per_atom": 15, "magnetic_order": "none"}, "notes_on_the_results": {"notes": ["Aligned by the mean electrostatic potential, HSE06's valence-band top lies 0.21 eV below r²SCAN+rVV10's, and its conduction-band bottom 0.07 eV above r²SCAN+rVV10's, whose gap is 1.49 eV with the supercell's settings. These values leave out spin–orbit coupling, which narrows the ground state's gap by 0.23 eV. Unless it is said below, a deep level stays put while those edges move, so its depth changes by that edge's shift.", "The level (+1/−1) takes more than one electron at once (negative U), and there the charge 0 lies 0.41 eV higher.", "At a charge of +1, it has 2 Al at 1.74 Å, where Sb had 3 Al at 2.69 Å and 1 Cd at 2.77 Å (of which 1 Cd is now 4.26 Å away and 1 Al is now 4.13 Å away), and lies 1.1 Å off the site, and one Cd atom has moved 0.8 Å away from the defect's site. At a charge of −1, it has 2 Al at 1.75 Å, where Sb had 3 Al at 2.69 Å and 1 Cd at 2.77 Å (of which 1 Cd is now 3.14 Å away and 1 Al is now 3.70 Å away), and lies 1.2 Å off the site, and one Cd atom has moved 1.5 Å off its site.", "At a charge of −3 it or the atoms near it can rearrange, but the best such structure that was found misses being stable by 0.14 eV where it comes nearest: it has 2 Al at 1.71 to 1.74 Å, where Sb had 3 Al at 2.69 Å and 1 Cd at 2.77 Å (of which 1 Cd is now 3.07 Å away and 1 Al is now 3.79 Å away), and lies 1.5 Å off the site, and one Cd atom has moved 1.6 Å towards the defect's site.", "These energies put the crystal 15 meV per atom above its competing phases of other formulas, which is within the functional's error, so it is taken as level with them, which narrows the chemical potentials' range or fixes them.", "At a charge of 0 the defect can capture a hole from the valence-band top, which frees 1.07 eV. The atoms then move, by 5.1 amu^½ Å in mass-weighted distance, and give 0.59 eV to phonons, so the emission peaks at 0.48 eV. Of that relaxation, 0.04 eV is the correction for the cell's size, mostly for the ions' polarisation beyond it. The motion and its forces are only those within the cell. By the forces that set off that motion, the phonons' mean energy is 20 meV, and so the Huang–Rhys factor is 29. That makes the band 0.26 eV wide at half its height in the cold, and 0.42 eV at 300 K. The two states' parabolas cross 0.10 eV up, which is the classical barrier to capture without light. Any error in HSE06's gap passes into these energies. This capture is at the level (+1/0), 1.07 eV above the valence-band top and 0.71 eV below the conduction-band bottom. That isn't among the levels above, since the state at a charge of 0 misses being stable by 0.41 eV where it comes nearest. In that state, with one unpaired electron and 47% of the atoms' spin on one Al, it has 2 Al at 1.74 Å, where Sb had 3 Al at 2.69 Å and 1 Cd at 2.77 Å (of which 1 Cd is now 4.29 Å away and 1 Al is now 3.52 Å away), and lies 1.1 Å off the site, and one Cd atom has moved 0.8 Å away from the defect's site. Stiff modes rule the phonons' mean energy, so the Huang–Rhys factor is a lower bound. In our tests in GaN, this method's emission peaks were 0.15 to 0.9 eV too low.", "The size correction reaches 1.7 eV, so the energy at a charge of −3 is less sure. Only the nearest neighbours are listed, so longer bonds may be left out."]}, "run_times": {"this_property": ["Our DFT code, r²SCAN single point, 2 runs (4 atoms): 2 s (75 k-points) and 7 s (338 k-points) on 4 vCPUs.", "Our DFT code, r²SCAN single point with band energies, 3 runs (4 atoms): from 3 s (75 k-points, bands at 3 k-points) to 14 s (196 k-points, bands at 4 k-points) on 4 vCPUs (AMD EPYC), summing to 23 s.", "Our DFT code, HSE06 single point with band energies (4 atoms, 75 k-points, bands at 1 k-point): 25 s on 16 vCPUs (AMD EPYC).", "Our DFT code, r²SCAN DFPT Γ-point phonons, permittivity and Born charges with their ground state (4 atoms, 108 k-points, 432-point k-mesh for the density and further k-points of its own for the field's response): 3.5 min on 4 vCPUs (Intel Xeon).", "pydefect, finite-size charge corrections, 22 runs: 2 to 3 s each on 4 vCPUs, summing to 47 s.", "Its runs, timed or not, include those on the perfect crystal, and any on an element, but not those behind its hull of competing phases."]}}